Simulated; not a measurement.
{"formula": "YbFe2Si2", "space_group": "I4/mmm", "property": "vacancy", "of": {"defect": "Yb vacancy", "charge": 0}, "method": {"name": "r²SCAN supercell, relaxed in a fixed cell", "program": "dft", "known_error": "In 25 pure metals the vacancy's energy was 0.3 eV from the measured one on average and up to 1.1 eV off; no alloy or metallic compound was checked, and of magnetic compounds only two oxides, whose O vacancies were 0.3 and 0.9 eV too high."}, "notes": ["The values leave out spin–orbit coupling.", "The remaining notes are on the crystal's structure and ground state.", "r²SCAN binds trivalent Yb too weakly, by about 0.6 eV for each Yb atom beyond its usual error, and divalent YbCl₂ by 0.4, in our tests against measurement. It also puts Yb's filled 4f levels too high, which narrows the gap of a compound of divalent Yb or closes it.", "r²SCAN can give a metal moments that are too large, or that the real one lacks, and can choose the wrong order."], "caution": "Some of these results are doubtful; see the notes after them.", "structure": {"cell": {"a": 3.824, "c": 10.453}, "sites": [["Yb", "2a", 0, 0, 0], ["Fe", "4d", 0, 0.5, 0.25], ["Si", "4e", 0, 0, 0.3861]], "relaxed_in": "r²SCAN", "starting_structure": "a calculated one from the Materials Project"}, "values": {"formation_energy_with_its_atom_put_in_its_element_eV": null, "element_as": null, "change_of_net_moment_muB": null}, "ground_state": {"method": "r²SCAN", "program": "dft", "energy_above_hull_meV_per_atom": 0, "magnetic_order": "ferromagnetic"}, "notes_on_the_results": {"notes": ["Those differ slightly, which adds to the error of any difference between the runs, and can by itself fail a check.", "Its energy isn't settled. Its run on the final, finer k-points didn't finish, which leaves only its energy on the relaxation's. The supercell's run with the atom put back didn't finish, so it isn't known how much the crystal itself gains by distorting. In a supercell of 60 atoms that repeats every 10.5 Å, the calculation gave 3.97 eV for the vacancy, against fcc Yb (space group Fm-3m). The cell's net moment changed by −1.73 μB. A lone vacancy's energy in this crystal may be very different, so nothing here counts as a value. A learned potential (PET-OMat) gave DFT its first guess.", "The remaining notes are on the crystal's structure and ground state.", "Spin–orbit coupling takes the ground state's density of states at the Fermi level from 0.87 to 1.45 per eV per atom. So large a change may come from a sharp peak, and is then unreliable."]}, "run_times": {"this_property": ["The learned potential PET-OMat, relaxations of a supercell with a vacancy (59 atoms, 1 defect position): 33 s on 16 vCPUs (AMD EPYC).", "r²SCAN relaxation in a fixed cell, with its SCF unconverged, 2 runs (16 k-points, spin-polarised): 9.3 min (60 atoms) and 15 min (59 atoms) on 16 vCPUs (Intel Xeon).", "r²SCAN relaxation in a fixed cell (59 atoms, 16 k-points, spin-polarised, 4 steps): 75 min on 32 vCPUs (Intel Xeon).", "r²SCAN single point (5 atoms, 2,160 k-points, spin-polarised): 71 s on 16 vCPUs (Intel Xeon).", "r²SCAN single point (5 atoms, 192 k-points, spin-polarised): 21 s on 4 vCPUs (Intel Xeon).", "r²SCAN single point, with its SCF unconverged, 3 runs (59 atoms, spin-polarised): from 8.2 min (16 k-points) to 1.9 h (180 k-points) on 16 vCPUs (Intel Xeon), summing to 3.8 h.", "r²SCAN single point (59 atoms, 16 k-points, spin-polarised): 33 min on 32 vCPUs (Intel Xeon).", "r²SCAN single point, out of memory (59 atoms, 180 k-points, spin-polarised): 3 s on 32 vCPUs (Intel Xeon).", "r²SCAN relaxation in a fixed cell, unfinished (60 atoms, 16 k-points, spin-polarised): 5.0 h on 16 vCPUs (Intel Xeon).", "Together these used 206 vCPU-hours.", "Its runs, timed or not, include those on the perfect crystal, but not any shared ones behind its element's energy."]}}